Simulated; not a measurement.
{"formula": "Zn2SnO4", "space_group": "P4_122", "property": "piezoelectric response", "method": {"name": "r²SCAN, from the Berry phases and stresses of strained cells, the Born charges and the vibrations at Γ, at 0 K", "program": "dft", "known_error": "In our tests of r²SCAN on three crystals like wurtzite, d₃₃ was 2 to 20% from the measured one, and a soft crystal's coefficients, or those whose electrons' and atoms' parts largely cancel, can be much further off."}, "notes": ["The coefficients are the independent ones of one domain, in Voigt's notation, with x along a and y in the plane of a and b. e is for a held strain, and d for a free crystal.", "The values leave out spin–orbit coupling.", "The remaining notes are on the crystal's structure and ground state.", "The gap of an oxide of Zn, Cd, In or tetravalent Sn in r²SCAN is often half the real one."], "caution": "Some of these results are doubtful; see the notes after them.", "values": {"largest_longitudinal_e_C_per_m2": 0.0, "largest_longitudinal_d_pC_per_N": 0.0, "largest_shear_d_pC_per_N": 0.7, "size_of_hydrostatic_d_pC_per_N": 0.0, "largest_longitudinal_g_mV_m_per_N": 0.0, "largest_thickness_coupling_k2_percent": 0.0, "largest_shear_thickness_coupling_k2_percent": 0.0, "largest_clamped_film_e31f_C_per_m2": 0.06, "largest_harvesting_figure_GPa": 0.0, "e_C_per_m2": {"e14": 0.06}, "d_pC_per_N": {"d14": 0.7}, "elastic_constants_GPa": {"C11": 265, "C12": 97.6, "C13": 134, "C33": 222, "C44": 83.4, "C66": 44.0}}, "structure": {"cell": {"a": 6.133, "c": 8.616}, "sites": [["Zn", "4a", 0, 0.2248, 0], ["Zn", "4c", 0.2539, 0.2539, 0.375], ["Sn", "4b", 0.5, 0.2339, 0], ["O", "8d", 0.0103, 0.2553, 0.756], ["O", "8d", 0.2574, 0.4775, 0.9901]], "relaxed_in": "r²SCAN", "starting_structure": "a calculated one from the Alexandria database"}, "ground_state": {"method": "r²SCAN", "program": "dft", "energy_above_hull_meV_per_atom": 8, "magnetic_order": "none"}, "notes_on_the_results": {"notes": ["Its symmetry allows a shear response alone, and no longitudinal one. Of e₁₄, 0.00 comes from the electrons with the atoms held, and +0.06 from the atoms' shifts, to which the vibration at 133 cm⁻¹ (63% Zn and 30% Sn, by kinetic energy) gives +0.10.", "A plate's most nearly longitudinal thickness vibration has a coupling k² of under 0.1%, however the plate is cut. A shear thickness vibration's k² is under 0.1% in any cut.", "In a film that its substrate holds in the plane, the transverse coefficient e₃₁,f, which is the charge on its faces for a stretch in the plane, is up to 0.06 C/m² in size, with the film's normal along (x, y, z) = (0.36, 0.93, 0.11). The harvesting figure e₃₁,f²/ε is under 0.1 GPa.", "The largest shear coefficient of any cut is 0.7 pC/N in size, with the field along any direction normal to c, and the shear in the plane normal to the field. The crystal isn't polar, so an equal pressure on all sides gives no polarisation.", "No total e here reaches 0.1 C/m², and two programs' values can differ by 0.02 C/m², so e and the figures that follow from it are rough."]}, "run_times": {"this_property": ["r²SCAN DFPT Γ-point phonons, permittivity and Born charges with their ground state (28 atoms, 54 k-points, 96-point k-mesh for the field's response in a reduced basis): 28 min on 16 vCPUs (AMD EPYC).", "r²SCAN single point with Berry-phase polarisation, 5 runs (28 atoms, 48 k-points): 79 s to 1.9 min each on 4 vCPUs (AMD EPYC), summing to 8.0 min.", "Together these used 8.0 vCPU-hours."]}}